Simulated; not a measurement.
{"formula": "FrCdCl3", "space_group": "Pm-3m", "property": "refractive index and optical absorption", "method": {"name": "r²SCAN+rVV10 by independent particles, moved to HSE06's gap, without excitons, local fields, phonons or spin–orbit coupling", "program": "dft", "known_error": "In our tests on 54 crystals with direct gaps over 1.2 eV, it missed the refractive index measured below the gap by 3% on average, while Abbe numbers were about a quarter too high, and absorption near the edge was often only half the measured."}, "notes": ["The onsets share the error of HSE06's gap. In our tests on 31 oxides and halides of Zn, Cd, Ga, In, Ge, Sn or Sb, HSE06's gap was nearly always narrower than the measured one, by 0.55 eV on average.", "The remaining notes are on the crystal's structure and ground state.", "Nearly all the compounds of Fr from which the hull is built are copies of like elements' compounds, so a missing competing phase is likelier than usual.", "The gap of a halide in r²SCAN+rVV10 is typically 25 to 35% too narrow, by our tests."], "caution": "Some of these results are doubtful; see the notes after them.", "structure": {"cell": {"a": 5.243}, "sites": [["Fr", "1a", 0, 0, 0], ["Cd", "1b", 0.5, 0.5, 0.5], ["Cl", "3c", 0, 0.5, 0.5]], "relaxed_in": "r²SCAN+rVV10", "starting_structure": "a guess, made by putting other elements into another crystal's structure, with its cell estimated from like compounds, by learned potentials and a fit to DFT's volumes"}, "values": {"refractive_index_at_long_wavelengths": 1.82, "electronic_permittivity": 3.33, "refractive_index_at_589_nm": 1.86, "abbe_number": 31, "onset_of_direct_absorption_at_1_per_μm_eV": 3.69, "onset_above_band_gap_eV": 0.54, "onset_of_direct_absorption_at_10_per_μm_eV": 5.82, "direct_absorption_at_589_nm_per_μm": 0, "efficiency_of_an_ideal_solar_cell_0.5_μm_thick_by_direct_absorption_percent": 0.5}, "ground_state": {"method": "r²SCAN+rVV10", "program": "dft", "energy_above_hull_meV_per_atom": 0, "magnetic_order": "none"}, "notes_on_the_results": {"notes": ["Every transition is moved up by 0.75 eV, which makes the least direct gap 3.66 eV, as in HSE06. The band gap in HSE06 is 3.15 eV, and without phonons nothing is absorbed between the two.", "The transition across r²SCAN+rVV10's least direct gap, at Γ, is allowed: its Kane energy 2|p|²/m is 3.72 eV, as a mean over polarisations. That is summed over the 3 transitions within about 0.03 eV of the lowest.", "Up to 11 eV, the mean ε₂, smoothed by 0.1 eV, has peaks of 2.6 at 6.9 eV, 4.0 at 9.3 eV and 4.7 at 10.5 eV.", "Sunlight (AM1.5G) offers 1.2 mA/cm² above the band gap of 3.15 eV, of which a film 500 nm thick on a mirror, with no reflection at its front, absorbs 0.2 by direct transitions. With only the radiative loss of a perfect absorber with that gap, a film's efficiency would be 0.5%. With so indirect a gap a real film also absorbs with a phonon's help, as silicon does, and could be far more efficient.", "Spin–orbit coupling, which is left out, narrows the least direct gap by 0.18 eV, and may move the onsets by as much."]}, "run_times": {"this_property": ["HSE06 single point with band energies (5 atoms, 54 k-points, bands at 1 k-point): 11 s on 16 vCPUs (Intel Xeon).", "r²SCAN+rVV10 single point with independent-particle optics, 2 runs (5 atoms, 108 k-points): 11 s (1 k-point for the optics, 12 empty bands) and 18 s (27 empty bands, k·p interpolation between the k-points) on 4 vCPUs.", "Together these used 4.9 vCPU-minutes."]}}